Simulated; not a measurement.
{"formula": "C15H17CuN5O", "space_group": "P2_1", "property": "effective masses", "method": {"name": "r²SCAN+rVV10 without spin–orbit coupling or phonons, as the bare bands' conductivity masses, averaged over each edge's carriers at 300 K", "program": "The DFT code and BoltzTraP2 26.3.1"}, "notes": ["A carrier's mass is the harmonic mean over directions.", "The distance to the next band is the least at one k-point, among the states within 0.1 eV of the edge.", "A density-of-states mass is that of one band with both spins which would hold as many carriers.", "The moments are held in their order, which a real crystal may have lost at 300 K. Another order, even of nearly the same energy, can halve or double a heavy mass.", "Values are capped at 50 mₑ. A heavier mass is only rough, and the interpolation's noise can make it far too light.", "Coordinates of k are in the reciprocal axes of the conventional cell.", "The remaining notes are on the crystal's structure and ground state.", "r²SCAN makes azides too stable beside N₂. So an azide can seem stable though the real one would release energy by giving off N₂.", "r²SCAN binds monovalent Cu in oxides too weakly against divalent Cu and the metal, by about 0.1 eV for each Cu atom in our test against measurement. So it makes Cu₂O unstable against CuO and Cu, though the real one is stable.", "Without a U, the gap in r²SCAN+rVV10 of a compound with moments on an open d shell can be several times too narrow.", "r²SCAN+rVV10 can choose the wrong magnetic order, or give one to a crystal that really has none."], "caution": "Some of these results are doubtful; see the notes after them.", "structure": {"cell": {"a": 7.95, "b": 6.79, "c": 13.326, "beta": 104.56}, "sites": [["Cu", "2a", 0.0817, -0.0028, 0.3428], ["C", "2a", 0.0472, 0.3439, 0.2204], ["C", "2a", 0.1515, 0.3981, 0.3286], ["C", "2a", 0.148, 0.9731, 0.0404], ["C", "2a", 0.2004, 0.6342, 0.8226], ["C", "2a", 0.2344, 0.299, 0.7555], ["C", "2a", 0.2238, 0.8149, 0.0991], ["C", "2a", 0.2543, 0.127, 0.0221], ["C", "2a", 0.3053, 0.4659, 0.8167], ["C", "2a", 0.3164, 0.2604, 0.4906], ["C", "2a", 0.3464, 0.1351, 0.7516], ["C", "2a", 0.4005, 0.1832, 0.3342], ["C", "2a", 0.4046, 0.8073, 0.1423], ["C", "2a", 0.4311, 0.1258, 0.066], ["C", "2a", 0.4874, 0.4686, 0.8703], ["C", "2a", 0.4814, 0.6407, 0.2004], ["O", "2a", 0.0752, 0.2815, 0.7032], ["N", "2a", 0.0406, 0.6588, 0.7715], ["N", "2a", 0.1124, 0.6345, 0.5584], ["N", "2a", 0.1673, 0.7345, 0.5036], ["N", "2a", 0.2315, 0.8332, 0.4494], ["N", "2a", 0.2527, 0.2258, 0.3786], ["H", "2a", 0.0451, 0.9616, 0.8108], ["H", "2a", 0.0086, 0.9793, 0.009], ["H", "2a", 0.0624, 0.4379, 0.3755], ["H", "2a", 0.1317, 0.3231, 0.1676], ["H", "2a", 0.1449, 0.6937, 0.1147], ["H", "2a", 0.2068, 0.2768, 0.5251], ["H", "2a", 0.198, 0.2498, 0.9729], ["H", "2a", 0.2606, 0.7554, 0.8726], ["H", "2a", 0.2368, 0.5247, 0.328], ["H", "2a", 0.2877, 0.0091, 0.7057], ["H", "2a", 0.3564, 0.1699, 0.2503], ["H", "2a", 0.3962, 0.1363, 0.5257], ["H", "2a", 0.3956, 0.3943, 0.5037], ["H", "2a", 0.3985, 0.5162, 0.2057], ["H", "2a", 0.4595, 0.044, 0.3653], ["H", "2a", 0.4986, 0.3, 0.3545], ["H", "2a", 0.4942, 0.7501, 0.9496]], "relaxed_in": "r²SCAN+rVV10", "starting_structure": "a measured one from the Crystallography Open Database"}, "values": {"electron_mass_mₑ": 7.9, "electron_masses_by_direction_mₑ": {"at 23° from the normal to the bc plane": 6.1, "along b": 7.0, "at 4° from [10−1]": 14}, "electron_density_of_states_mass_mₑ": 2.9, "effective_density_of_conduction_states_at_300_K_per_cm3": 1.2e+20, "conduction_bottom_at": "zone-boundary point k = (0.5, 0, 0)", "distance_to_the_next_conduction_band_of_its_spin_eV": 0.0, "distance_to_the_conduction_bottom_of_the_other_spin_eV": 0.38, "hole_mass_mₑ": "over 50", "hole_masses_by_direction_mₑ": {"along b": 26, "at 9° from the normal to the bc plane": "over 50", "at 9° from c": "over 50"}, "hole_density_of_states_mass_mₑ": 14, "effective_density_of_valence_states_at_300_K_per_cm3": 1.3e+21, "valence_top_at": "zone-boundary point k = (0, 0.5, 0)", "distance_to_the_next_valence_band_of_its_spin_eV": 0.0, "distance_to_the_valence_top_of_the_other_spin_eV": 0.47}, "ground_state": {"method": "r²SCAN+rVV10", "program": "dft", "energy_above_hull_meV_per_atom": 235, "magnetic_order": "ferromagnetic", "kind_of_order_is_decided_in_this_method": false}, "notes_on_the_results": {"notes": ["Holes, whose edge lies at the zone-boundary point k = (0, 0.5, 0): 26.2 mₑ along b, 140 at 9° from the normal to the bc plane and 290 at 9° from c, with a harmonic mean of 62. Their density-of-states mass, that of one band with both spins which would hold as many carriers as all their valleys do, is 14.0 mₑ. Two bands of one spin meet at the edge, to within 5 meV. The other spin's edge lies about 0.47 eV lower.", "HSE06 puts the valence top at zone-boundary point k = (0.5, 0.5, −0.5), so the holes' masses may differ from these.", "The gap of these bands, 1.38 eV, is well under HSE06's, 2.83, but HSE06 can overstate the gaps of such compounds, so either may be the nearer.", "A check of the slopes at some points suggests that the interpolation makes the holes about 10% too heavy.", "The remaining notes are on the crystal's structure and ground state.", "Its volume ends 7% smaller than in the measured structure from which it began. The calculation leaves out thermal and zero-point expansion.", "The magnetic order is undecided, since the lowest states are too close to rank with confidence."], "on_the_method": {"known_error": "We have no test on magnets or on bands as narrow as its electrons' and holes', whose masses depend strongly on the functional, and whose real carriers often hop as small polarons."}}, "run_times": {"this_property": ["r²SCAN+rVV10 single point with band energies, 6 runs (78 atoms, 60 k-points, spin-polarised): from 65 s (bands at 1 k-point) to 8.7 min (bands at 320 k-points) on 16 vCPUs (AMD EPYC), summing to 24 min.", "BoltzTraP2, band interpolation and Boltzmann transport (78 atoms, 7 bands, 114 irreducible k-points): 3 s on 4 vCPUs (AMD EPYC).", "Together these used 6.5 vCPU-hours."]}}